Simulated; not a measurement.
{"formula": "HfZn5", "space_group": "Cmmm", "property": "orbital make-up of the electronic states", "method": {"name": "r²SCAN, with Löwdin's projections of the states", "program": "our DFT code", "known_error": "In our tests on 61 crystals, our DFT code and VASP agreed within 0.05 eV on a centre and 1 point on a share nine times in ten, but another choice of orbitals often changes a share by 10 to 60% of itself, and typically moves a centre by 0.1 eV, or by 0.3 for an early metal's d and 0.7 for a metal's p."}, "notes": ["Our DFT code projects the states on free atoms' orbitals, made orthogonal by Löwdin's method, and our own script averages over energy, so counts and shares are approximate.", "A shell's centre is the mean energy of the middle 80% of its filled states, over all its element's atoms, and its marks are the means around their 10% and 90% points. Its count includes its share of the bonds, so a formally empty shell has one too.", "In our tests against measurement (in arXiv:1505.05245 and arXiv:2007.11150), r²SCAN put the d states of Zn and Cd 1.6 to 3.2 eV too high.", "Energies are from the Fermi level, and states are counted down to −17 eV. A shell may have gaps between its marks, so its centre is a mean and needn't be a level. Weight in a distant band can pull a mark far out, and the centre too.", "Densities of states are of both spins, and are converged to about 5%, except beside narrow peaks and in dips. Those at the Fermi level are averaged over about 0.1 eV, so beside a steep edge they take in its tail.", "These states are calculated without spin–orbit coupling, which would split Hf 5d."], "caution": "Some of these results are doubtful; see the notes after them.", "structure": {"cell": {"a": 3.991, "b": 11.304, "c": 4.085}, "sites": [["Hf", "2a", 0, 0, 0], ["Zn", "2c", 0.5, 0, 0.5], ["Zn", "4i", 0, 0.32, 0], ["Zn", "4j", 0, 0.1671, 0.5]], "relaxed_in": "r²SCAN", "starting_structure": "a calculated one from the Alexandria database"}, "values": {"filled_shells": {"Hf 5d": {"electrons_per_atom": 4.2, "centre_eV": -2.1, "lower_mark_eV": -6.4, "upper_mark_eV": -0.4}, "Zn 3d": {"electrons_per_atom": 10.0, "centre_eV": -7.57, "lower_mark_eV": -8.2, "upper_mark_eV": -7.1}}, "states_at_the_fermi_level_per_eV_per_atom": 0.32, "mean_states_per_eV_per_atom_in_ranges_from_the_fermi_level": {"−1.5 to 0 eV": 0.42, "−0.3 to 0 eV": 0.33, "0 to 0.3 eV": 0.32, "0 to 1.5 eV": 0.31}, "shares_at_the_fermi_level_percent": {"Hf 5d": 57, "Zn 3d": 3, "the rest": 40}, "states_at_the_fermi_level_per_eV_per_atom_of_its_element": {"Hf 5d": 1.08, "Zn 3d": 0.011}}, "ground_state": {"method": "r²SCAN", "program": "our DFT code", "energy_above_hull_meV_per_atom": 52, "magnetic_order": "none"}, "notes_on_the_results": {"notes": ["Within 1.5 eV of the Fermi level the density of states, per eV and atom and averaged over about 0.1 eV, is highest (0.54) at −0.90 eV. Within 1.5 eV of the Fermi level it is lowest (0.22) at the upper end of that range.", "The rest of the states lies in shells that aren't named, such as most elements' outer s, or in no orbital, as between the atoms. At the Fermi level it is so large that the named shells are a poor description. Most metals' empty p shells aren't projected on, so their neighbours' counts and shares take in part of that weight.", "The remaining notes are on the crystal's structure and ground state.", "Learned potentials relaxed some other structures of this formula and put them higher, and DFT didn't calculate them, so one may still be lower."]}, "run_times": {"this_property": ["Our DFT code, r²SCAN single point with density of states (6 atoms, 900 k-points, 5,184-point k-mesh for the density of states): 23 s on 16 vCPUs (AMD EPYC)."]}}